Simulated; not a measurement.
{"fragment": "AlI3", "formula": "AlI3", "covered_by": "CH2CHCH2*, 3 in the cell, or 3.3 a nm²", "face": "CoAl(110)", "about": "Part of a network of reactions for the thermal atomic layer deposition of CoAl on itself. The slab was cut from the crystal at rev-vdW-DF2's lattice (a = 2.839 Å), and is 6.2 Å thick, with its lowest 50% of atoms held and Al and Co outermost. It's the face that NiAl and RhAl have lowest in rev-vdW-DF2, and its surface energy is 5% above that of CoAl's own lowest, (210), at the middle of the film's range of chemical potentials. In rev-vdW-DF2's tests of this slab with Cl, CO and an adatom, a finer k-mesh than the energies' moved an energy of adsorption by up to 0.02 eV (0.8%), a wider cell (where the site was the same) by 0.006 eV (0.3%), and more held layers by 0.04 eV (1.9%), where the percentages are of those energies' mean size. The clean slab has no moment in rev-vdW-DF2, but r²SCAN+rVV10 has a magnetic state that is 41 meV an atom lower, which isn't used.", "method": "Plane-wave PAW DFT in our DFT code. rev-vdW-DF2 made the structures and vibrations, from starts that learned potentials proposed, and r²SCAN+rVV10, optB88-vdW and RPBE are single points on those structures. optB88-vdW is close kin to rev-vdW-DF2, so their agreement shows little. RPBE has no dispersion, so it binds large fragments too weakly, to the slab and to each other. A star marks what is adsorbed. Energies are electronic, with no zero-point energy unless they say so. PET-MAD ran with D3 dispersion. The slab is Al32Co32, with its lowest 32 atoms held, in a cell of 0.91 nm² by 25 Å, with a dipole correction. Its k-mesh is 2×2 shifted for structures and 3×3 shifted for energies, which are extrapolated from a Gaussian smearing of 0.2 eV. Each energy had a search for lower electronic states. rev-vdW-DF2's also tested for a magnet, and the other methods have spin only where it found one. In a bond or a structure the slab's atoms are marked (s) and the layer's (l), and z is from the slab's highest atom under the layer alone. Atoms count as bonded within 1.22 times the sum of their covalent radii plus 0.1 Å, and hollows of different stacking aren't told apart. Wavenumbers are with the slab held still, so by the reduced mass the stretch of a bond to one of its atoms is too low, by up to about half where that atom is much the lighter. The layer is held still too, so the stretch of a heavy atom's bond to one of its light atoms can be several times too low. The layer's copies are spectators, and whatever the equation names is added to them. Every structure has that same count, which stay whole on the slab but are arranged anew, and its energy is taken against the layer alone, as its own search arranged it, which needn't be the lowest way. What is added can squeeze the spectators into the rest of a small cell, which can cost more than on a wide face at this coverage. Only a metal atom that is added, bare or in a complex, may bond to spectators, and not if one of its ligands is their like. Any other bond to one counts as another species, and so as another step. Whether such a layer would form, or last at a process's temperature, isn't tested here.", "the_layer_alone_in_rev-vdW-DF2": {"copies_by_their_bonds": {"C to 1 Co (×3)": 2, "C to 1 Al and 1 Co; C to 1 Co (×2)": 1}}, "known_errors": ["Against 9 binding energies of H, O and small molecules on Ru, Rh and Ir, derived from measurements, the mean absolute error was 0.33 eV (29% of the mean size) in rev-vdW-DF2, 0.49 (43%) in r²SCAN+rVV10, 0.33 (29%) in optB88-vdW and 0.29 (25%) in RPBE. In rev-vdW-DF2, all of them were too strong. RPBE's error is mostly that of NH₃ and two alkanes, which it binds too weakly or not at all. In rev-vdW-DF2, 7 differences between them of over 0.2 eV (0.61 on average) were 25% off, and 100% had the right sign. So rev-vdW-DF2 missed our pass mark (0.2 eV and 25%, with differences under 50% off and 85% right in sign). Trends between faces are barely tested. No measured case had a halogen, a precursor or a large ligand, or was on Mo or a compound.", "In all 26 whole reactions that were checked against tabulated enthalpies (of metal halides, carbonyls and RuO₄), all four methods put the way from the gaseous precursor to the film too far uphill, by a mean 1.6 to 1.9 eV a molecule (47% to 57% of the mean size). Their spread doesn't show this error, and how it's shared among the steps is unknown.", "That check is of clean faces. Among spectators only two values were checked, water's binding among O on Ru and CO's barrier to burning among O on Rh (with 0.44 of a layer, against the measured 0.5), and the mean absolute error was 0.18 eV (20% of the mean size) in rev-vdW-DF2, 0.33 (37%) in r²SCAN+rVV10, 0.18 (21%) in optB88-vdW and 0.27 (30%) in RPBE. These are too few for a pass.", "A lower arrangement may exist. A fragment that is no step's reactant has seldom had such a start.", "Of 161 random states and tops on covered faces, a search twice as long from another seed found one lower by over 0.1 eV for 29 (18%), by 1.12 eV at most, and only a higher one for 25. It found one for 1 of the 2 that had none.", "In 14 random cases with no spin in the narrower cells, VASP's r²SCAN+rVV10 gave the saddles' heights over their two ends within 0.008 eV of this program's on average (1.0% of their mean size), and 0.04 eV at worst."], "search": "The learned potential PET-MAD relaxed 56 starts, and then 64 changes to the lowest. The starts brought the free molecule down onto the layer or into a hole in it, or took its poses from the clean face, so a lower form may lie behind a barrier. Some were set aside, as it bonded to a spectator (1 start); a spectator broke up (1 start). Another learned potential relaxed the lowest again. DFT relaxed 5 of the proposed structures.", "reaction": "AlI3(g) → AlI3*", "its_energy_eV": {"covered": {"rev-vdW-DF2": -2.03, "r²SCAN+rVV10": -2.52, "optB88-vdW": -1.92, "RPBE": 0.15, "range": "2.67 eV, 161% of their mean size (0.60 eV without RPBE)", "signs": "differ, but only by RPBE's"}, "clean": {"rev-vdW-DF2": -3.56, "r²SCAN+rVV10": -3.9, "optB88-vdW": -3.36, "RPBE": -2.09}}, "rise_from_the_clean_face_eV": {"rev-vdW-DF2": 1.53, "r²SCAN+rVV10": 1.38, "optB88-vdW": 1.44, "RPBE": 2.25, "range": "0.87 eV, 53% of their mean size (0.15 eV without RPBE)", "signs": "agree"}, "entrance": "PET-MAD pressed the molecule through the layer onto the slab and lifted it off in several ways, and DFT relaxed only the highest point of the lowest one or two, with the height of its centre held and springs that keep its bonds from stretching far, which can raise it. A point whose layer then moved by over 0.8 Å is passed over, so the easiest way in may be lower. It lay 4.6 Å from the slab, and at -0.41 eV against the free molecule in rev-vdW-DF2. So no clear barrier over the gas was seen, but the potential may hide one further in. The layer moved by up to 0.4 Å in that relaxation, so a point further in may lie higher.", "in_rev-vdW-DF2": {"bonded": "Al to 1 Al and 1 Co; I to 1 Co", "bonded_on_the_clean_face": "Al to 2 Al and 2 Co; I to 2 Al and 2 Co (×2)", "bonds_to_the_slab_Å": {"Al1–Co(s)": [2.34], "Al1–Al(s)": [3.11], "I2–Co(s)": [2.64]}, "own_bonds_Å": {"Al1–I2": 2.75, "Al1–I3": 2.65, "Al1–I4": 2.63}, "bader_charge_e": -0.05, "bader_charges_e": {"Al1": 1.76, "I2": -0.48, "I3": -0.66, "I4": -0.67}, "work_function_eV": {"the_layer_alone": 4.0, "with_it": 5.08}, "wavenumbers_cm-1": "39 48 61 62 68 83 89 96 112 214 266 320", "to_the_nearest_spectators_Å": ["I2–H(l) 2.66", "I2–H(l) 2.70", "I2–H(l) 2.80"], "structure_Å": "Al1 0.00 0.00 2.17; I2 -1.46 -2.30 2.54; I3 -1.56 1.34 3.85; I4 1.90 -0.48 3.92; Al(s) -2.11 0.44 -0.08; Co(s) 0.32 0.34 -0.12; Co(s) -1.31 -1.96 -0.07; H(l) -0.47 -4.69 1.92; H(l) -3.37 -0.41 2.29; H(l) -3.22 -4.32 1.72"}, "doubts": ["Some of these results are doubtful; see the notes after them."], "notes_on_the_results": {"doubts": ["On PET-MAD 92 of 112 starts of AlI3* on the clean face broke up, so it may split as it lands. Its state is only the lowest that stayed whole.", "In AlI3* on the clean face one Al–I bond is 3.16 Å, against another's 2.51, so that ligand has nearly left.", "In AlI3* on the clean face one Al–I bond is 3.16 Å, against another's 2.51, so that ligand has nearly left."]}, "run_times": ["a search for a fragment's layers with the learned potential PET-MAD (128 atoms): 2,204 s on 16 vCPUs (AMD EPYC).", "anneals by molecular dynamics, and relaxations with a learned potential, and not DFT (88 atoms): 140 s on one shared H100.", "relaxations with a learned potential, and not DFT, 2 runs (88 to 92 atoms): 1 to 2 s each on one shared H100.", "rev-vdW-DF2 relaxation of a slab in our DFT code, 9 runs (88 to 92 atoms): 65 to 140 s each on 16 vCPUs (AMD EPYC, Intel Xeon).", "rev-vdW-DF2 single point on a slab in our DFT code, with a search for lower electronic states, 7 runs (88 to 92 atoms): 43 to 2,226 s each on 16 vCPUs (AMD EPYC, Intel Xeon).", "a search for a fragment's poses with the learned potential PET-MAD (68 atoms): 641 s on 16 vCPUs (AMD EPYC).", "a search for a fragment's poses among spectators with the learned potential PET-MAD (92 atoms): 627 s on 16 vCPUs (AMD EPYC).", "r²SCAN+rVV10 single point on a slab in our DFT code, with a search for lower electronic states, 4 runs (88 to 92 atoms): 83 to 177 s each on 16 vCPUs (AMD EPYC, Intel Xeon).", "optB88-vdW single point on a slab in our DFT code, with a search for lower electronic states, 4 runs (88 to 92 atoms): 42 to 142 s each on 16 vCPUs (AMD EPYC, Intel Xeon).", "RPBE single point on a slab in our DFT code, with a search for lower electronic states, 4 runs (88 to 92 atoms): 26 to 85 s each on 16 vCPUs (AMD EPYC, Intel Xeon).", "rev-vdW-DF2 force constants of an adsorbate by finite differences in our DFT code (92 atoms): 251 s on 16 vCPUs (AMD EPYC).", "rev-vdW-DF2 relaxation with a molecule's height held in our DFT code, with the learned potential PET-MAD choosing the steps, 2 runs (92 atoms): 90 to 126 s each on 16 vCPUs (AMD EPYC)."]}